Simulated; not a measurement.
{"formula": "CeP6N12H4", "space_group": "Fmm2", "property": "relaxed structure and formation energy", "method": {"name": "r²SCAN", "program": "dft", "known_error": "On compounds other than oxides and halides in our tests, it missed measured formation enthalpies by 0.06 eV per atom and volumes by 1.6% on average. Its competing phases and elements may have used any of our builds. Put on one zero, their energies agreed within 0.13 meV per atom in nine of ten, but about one magnetic run in fifty ended in another state."}, "notes": ["A learned potential took the relaxation's first steps, and DFT finished it. No distortion of lower symmetry was looked for, except any that an order of spins or orbitals brings, so the crystal may be unstable against one.", "The hull is built from a list of measured and predicted phases of these elements, in the same method. Most of those were relaxed by a learned potential and then loosely by DFT, which in a few left the potential's cell as it was.", "A label such as P1 counts that element's sites, in the structure's order.", "The formation energy is relative to fcc Ce, black P (measured enthalpies usually start from red P or else from white P, which lies higher), N₂ molecules and H₂ molecules.", "Our list of phases has no other structure of this formula, so none was compared.", "r²SCAN leaves the 4f electron of trivalent Ce at the Fermi level, which can make an insulator a metal. A partly filled 4f shell has several states in r²SCAN, and a calculation can end in one that is up to 0.1 eV per atom above the lowest.", "Without a U, r²SCAN can turn an insulating salt or complex with moments into a metal.", "r²SCAN can give a metal moments that are too large, or that the real one lacks, and can choose the wrong order.", "The moment on Ce is the spin alone, without the orbital moment, which opposes the spin and is usually larger."], "caution": "Some of these results are doubtful; see the notes after them.", "structure": {"cell": {"a": 8.712, "b": 23.2, "c": 4.911}, "sites": [["Ce", "4a", 0, 0, 0.0291], ["P", "8c", 0, 0.2148, 0.4306], ["P", "16e", 0.1627, 0.0992, 0.4773], ["N", "8c", 0, 0.0723, 0.567], ["N", "8c", 0, 0.2282, 0.1096], ["N", "16e", 0.1471, 0.1719, 0.5078], ["N", "16e", 0.1967, 0.0805, 0.1668], ["H", "16e", 0.2482, 0.1915, -0.0034]], "relaxed_in": "r²SCAN", "before_relaxation": {"source": "a guess, made by putting other elements into another crystal's structure, and relaxing or resizing it with learned potentials", "space_group": "Fmm2", "cell": {"a": 8.71, "b": 22.784, "c": 4.951}, "sites": [["Ce", "4a", 0, 0, 0], ["P", "8c", 0, 0.214, 0.4352], ["P", "16e", 0.1625, 0.0977, 0.4729], ["N", "8c", 0, 0.0694, 0.557], ["N", "8c", 0, 0.229, 0.1185], ["N", "16e", 0.1474, 0.1706, 0.5078], ["N", "16e", 0.1996, 0.0767, 0.1667], ["H", "16e", 0.2476, 0.1908, 0.0026]]}}, "values": {"formation_energy_eV_per_atom": -0.62, "energy_above_hull_meV_per_atom": 47, "cohesive_energy_eV_per_atom": 4.58, "band_gap_eV": 0.0, "states_at_fermi_level_per_eV_per_atom": 0.04, "unenhanced_sommerfeld_coefficient_mJ_per_K2_per_mol_of_atoms": 0.1, "density_g_per_cm3": 3.33, "volume_Å3_per_atom": 10.79, "magnetic_order": "ferromagnetic", "kind_of_order_is_decided_in_this_method": false, "net_moment_μB_per_formula_unit": 1.99, "dimensions_of_bonding": 3, "is_polar": true, "nearest_neighbours_Å": {"N–H": 1.02, "P–N": 1.59, "Ce–N": 2.62}, "neighbours": {"Ce": "8 N (4 at 2.62, 2 at 2.82 and 2 at 3.13 Å) [4 more N at 3.69 Å]", "P1 and P2": "4 N at 1.59 to 1.70 Å", "N1": "2 P at 1.61 Å (123° apart) and 2 Ce at 2.82 and 3.13 Å", "N2": "2 P at 1.59 and 1.61 Å (135° apart)", "N3": "1 H at 1.02 Å and 2 P at 1.67 and 1.70 Å (P–N–P 129°)", "N4": "2 P at 1.60 and 1.61 Å (128° apart) and 1 Ce at 2.62 Å", "H": "1 N at 1.02 Å, facing 1 N at 2.39 Å (N–H···N 163°)"}, "shortest_distances_of_other_pairs_Å": {"Ce–P": 3.49}, "lowest_mixture_of_other_formulas": [{"formula": "PN2H", "space_group": "P2_12_12_1", "share_of_atoms": 0.696, "formation_energy_eV_per_atom": -0.476, "structure_is_from": "the Materials Project"}, {"formula": "Ce2P3N7", "space_group": "C2/c", "share_of_atoms": 0.261, "formation_energy_eV_per_atom": -1.231, "structure_is_from": "OQMD"}, {"formula": "P3N5", "space_group": "C2/c", "share_of_atoms": 0.035, "formation_energy_eV_per_atom": -0.421, "structure_is_from": "the Materials Project"}, {"formula": "P", "share_of_atoms": 0.009}], "energy_above_that_mixture_meV_per_atom": 47}, "notes_on_the_results": {"notes": ["The states at the Fermi level are averaged over about 0.1 eV. Its bands overlap so little that this average may be what gives it most of them, so they and the Sommerfeld coefficient are only rough.", "Through its 8 N, Ce shares edges with 2 Ce and 4 P, and corners with 8 P. Through its 4 N, P1 shares corners with 4 P (P–N–P 129 to 135°). Through its 4 N, P2 shares an edge with 1 Ce, and corners with 2 Ce and 4 P (P–N–P 123 to 129°).", "The magnetic order is undecided, since an order that lay near or below parallel spins in rougher runs has no final run on this structure.", "A distortion to a lower symmetry shifts atoms by up to 0.01 Å, which is averaged out in the structure that is given.", "Any gap is under 0.05 eV, as the valence and conduction bands touch or nearly do."]}, "run_times": {"relaxation_and_ground_state": ["The learned potential PET-MAD, first guess at the structure, which DFT may not use (23 atoms): 33 s on 4 vCPUs (Intel Xeon).", "r²SCAN single point (23 atoms, 36 k-points, spin-polarised): 79 s on 4 vCPUs (Intel Xeon).", "r²SCAN single point, 5 runs (spin-polarised): from 30 s (23 atoms, 160 k-points, light settings) to 3.4 min (46 atoms, 80 k-points, light settings) on 16 vCPUs (AMD EPYC), summing to 8.1 min.", "r²SCAN relaxation, 2 runs (23 atoms, spin-polarised): 3.0 min (243 k-points, 10 steps) and 6.4 min (400 k-points, 6 steps) on 16 vCPUs.", "r²SCAN single point (23 atoms, 160 k-points, light settings): 25 s on 4 vCPUs (Intel Xeon).", "r²SCAN single point, 5 runs (spin-polarised): from 30 s (46 atoms, 80 k-points, light settings) to 3.0 min (23 atoms, 396 k-points) on 16 vCPUs, summing to 6.8 min.", "r²SCAN relaxation, 2 runs (46 atoms, 96 k-points, spin-polarised): 3.2 min (6 steps) and 6.0 min (7 steps) on 16 vCPUs.", "r²SCAN single point with band energies, 4 runs (23 atoms, 396 k-points, spin-polarised): from 73 s (bands at 31 k-points) to 2.7 min (bands at 44 k-points) on 16 vCPUs, summing to 7.1 min.", "Together these used 11 vCPU-hours."]}}